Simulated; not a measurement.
{"material": "amorphous Ge₃₉Ga₃₀Se₃₁", "nominal_atomic_percent": {"Ga": 30.0, "Ge": 39.0, "Se": 31.0}, "how_its_cells_were_made": "A learned potential (a NEP) cooled 6 melts of about 100 atoms (starting temperature 1200 K) at 0.7 K/ps, under 0.3 GPa, and another, PET-MAD, annealed them. VASP, in r²SCAN+rVV10 without spin, then relaxed each glass's atoms and volume at 0 K. The melts were cooled under a load, which was chosen to bring six trial glasses near their measured densities. So fast a quench leaves more disorder than a real glass has, and the composition may really crystallise or unmix.", "cell": "Number 3 of 6. One cell's values scatter about the glass's.", "atoms_in_the_cell": {"Ga": 30, "Ge": 39, "Se": 31}, "structure": {"method": "A learned potential's quench, last relaxed in r²SCAN+rVV10 by our DFT code.", "cubic_cell_side_angstrom": 13.445, "positions_angstrom": {"Ga": [[8.2, 10.96, 6.2], [7.89, 1.2, 7.07], [6.59, 10.61, 2.39], [8.9, 10.14, 12.88], [4.97, 4.63, 7.39], [2.45, 8.04, 9.82], [11.01, 12.73, 7.09], [10.8, 6.94, 11.68], [9.88, 8.61, 8.43], [5.26, 8.38, 11.74], [2.73, 7.15, 6.25], [3.45, 9.39, 3.96], [10.25, 11.13, 3.01], [2.02, 0.14, 1.98], [12.73, 5.47, 11.26], [12.73, 0.78, 11.94], [10.17, 3.96, 0.49], [0.25, 2.41, 6.0], [5.96, 9.2, 8.3], [6.48, 2.19, 1.3], [11.27, 6.47, 5.15], [2.53, 6.12, 13.42], [1.16, 11.33, 1.89], [11.06, 5.73, 8.36], [5.68, 7.11, 1.95], [1.95, 11.8, 10.42], [2.4, 9.68, 0.61], [10.46, 1.57, 4.1], [0.39, 7.79, 3.08], [13.35, 1.48, 8.31]], "Ge": [[7.88, 12.45, 8.1], [3.24, 0.8, 13.42], [8.74, 9.59, 1.82], [1.57, 9.09, 7.74], [0.07, 4.04, 1.61], [2.58, 2.51, 5.12], [3.97, 1.11, 8.45], [0.08, 1.58, 2.06], [1.96, 1.92, 9.62], [8.21, 7.12, 2.02], [1.49, 6.03, 4.37], [3.77, 12.18, 8.8], [1.63, 6.15, 11.19], [5.72, 1.49, 10.17], [11.88, 0.31, 0.71], [6.45, 12.82, 11.37], [6.72, 3.43, 3.44], [4.66, 9.53, 6.15], [6.0, 11.43, 9.36], [5.37, 13.26, 3.98], [8.83, 12.44, 11.97], [2.6, 4.23, 10.09], [0.12, 10.75, 9.03], [4.47, 2.9, 0.01], [8.61, 5.0, 3.53], [9.43, 0.28, 0.52], [6.33, 13.09, 1.63], [5.08, 5.28, 3.52], [2.88, 4.28, 3.43], [4.56, 2.42, 6.51], [4.57, 9.31, 1.82], [1.66, 0.51, 11.58], [4.85, 3.65, 11.11], [6.4, 4.66, 9.44], [6.18, 11.05, 4.79], [11.16, 10.29, 9.69], [2.48, 3.97, 1.02], [10.02, 12.45, 9.41], [6.44, 1.71, 5.19]], "Se": [[12.12, 11.41, 1.35], [5.32, 6.37, 5.7], [8.99, 13.41, 3.05], [12.32, 3.5, 12.82], [7.74, 2.5, 9.22], [1.07, 10.0, 4.04], [9.2, 5.49, 5.81], [9.1, 6.06, 13.35], [10.56, 10.9, 5.44], [2.57, 4.98, 7.73], [13.11, 4.82, 5.39], [11.37, 1.12, 9.93], [4.98, 6.44, 13.11], [9.25, 6.55, 9.71], [8.49, 2.41, 13.21], [0.85, 7.75, 0.7], [11.87, 7.68, 7.21], [11.2, 9.36, 11.95], [2.95, 0.22, 4.27], [3.06, 9.74, 11.64], [4.81, 12.36, 13.16], [4.89, 7.37, 9.53], [10.65, 3.79, 2.89], [2.89, 11.05, 6.85], [0.02, 12.57, 7.35], [12.57, 4.22, 9.14], [7.97, 8.62, 7.0], [12.73, 0.83, 4.24], [7.51, 8.88, 11.36], [10.24, 1.69, 6.5], [11.45, 7.73, 3.18]]}}, "density": {"method": "The volume that VASP's r²SCAN+rVV10 gave after the learned potential's quench.", "known_error": "It was about 4% under the measured density in 32 chalcogenide glasses and films.", "g_per_cm3": 5.04}, "thermal_conductivity": {"method": "Calculated by the harmonic theory of Allen and Feldman, in r²SCAN+rVV10 without spin, by our plane-wave PAW DFT code. That relaxed the cell's atoms again at its volume, to 0.003 eV/Å, and found its force constants by perturbation theory, at 420 eV and Γ. They were interpolated to 4×4×4 wavevectors. The long-ranged forces of the Born charges are left out in this cell, where the filled and empty levels at that k-point, which may be a defect's, lie within 0.5 eV, and the levels there are smeared by 0.05 eV. A mode's diffusivity sums its couplings to the others by the heat flux, and we gave that sum's delta function a Gaussian's standard deviation of 0.53 meV, which is four spacings of the lower half of the modes. The modes have Bose–Einstein statistics, and the structure is frozen at every temperature. Anharmonicity, the long free paths of sound waves, any electrons' heat and a film's interfaces are left out.", "known_error": "It usually reads low, and it failed its check on changes. For about 35 chalcogenide glasses and films at room temperature, it gave a median of about 0.75 of the measured value, and 0.6 to 1.15 for eight in ten. Most bulk selenides read about 0.7, as did Ge₂Sb₂Te₅, the best-measured film, while one laboratory's films and two Te-rich glasses mostly read high. It followed the changes among bulk Ge–Ga–Se glasses, but among like tellurides it did worse than assuming none. Other temperatures are unchecked, and many such glasses soften or crystallise below 600 K.", "at_300_k_w_per_m_k": 0.282, "along_x_y_and_z_at_300_k_w_per_m_k": [0.273, 0.267, 0.305], "by_temperature_w_per_m_k": {"100 K": 0.237, "150 K": 0.262, "200 K": 0.273, "250 K": 0.278, "300 K": 0.282, "400 K": 0.285, "500 K": 0.286, "600 K": 0.287}}, "run_times": ["r²SCAN+rVV10 relaxation, perturbation theory and Allen–Feldman sums in our DFT code (100 atoms): 3,058 s on 16 vCPUs (AMD EPYC)."]}